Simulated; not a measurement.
{"formula": "Ti2MnRh9", "space_group": "P4/mmm", "property": "magnetic ground state among collinear orders", "method": {"name": "r²SCAN", "program": "dft", "known_error": "On metals of V to Ni other than oxides and halides in our tests, it told rightly whether a magnet has a net moment or is an antiferromagnet in 82 of 96, made strong magnets' net moments 14% too large on average, and gave moments to 13 of 22 that have no magnetic order. Its competing phases and elements may have used any of our builds. Put on one zero, their energies agreed within 0.13 meV per atom in nine of ten, but about one magnetic run in fifty ended in another state."}, "notes": ["The moments are spins alone, and a site's is that within a sphere whose radius is about 0.4 of its atom's shortest bond.", "A label such as Rh4 counts that element's sites, in the structure's order.", "Plain r²SCAN's moments in the antiferromagnetic metals that we tested were about right where the measured ones are large, but 1 to 2 μB too high where those are about 2 μB or less. Plain r²SCAN also gives moments, small or large, to many metals that have no magnetic order."], "caution": "Some of these results are doubtful; see the notes after them.", "structure": {"cell": {"a": 3.814, "c": 11.443}, "sites": [["Ti", "2g", 0, 0, 0.3326], ["Mn", "1a", 0, 0, 0], ["Rh", "1c", 0.5, 0.5, 0], ["Rh", "2e", 0, 0.5, 0.5], ["Rh", "2h", 0.5, 0.5, 0.3334], ["Rh", "4i", 0, 0.5, 0.1661]], "relaxed_in": "r²SCAN", "starting_structure": "a calculated one from the Alexandria database"}, "values": {"magnetic_order": "antiferromagnetic", "kind_of_order_is_decided_in_this_method": false, "net_moment_μB_per_formula_unit": 0.0, "site_moments_μB": {"Mn": [3.75, -3.75], "Rh4": [0.06, -0.06, 0.0]}, "list_of_orders": [{"order": "parallel spins", "energy_meV_per_magnetic_atom": 0}, {"order": "spins opposed in none of the Mn–Mn pairs at 3.81 Å and all at 11.46 Å", "energy_meV_per_magnetic_atom": 1.9}, {"order": "the ground state's order (spins opposed in half of the Mn–Mn pairs at 3.81 Å and none at 11.46 Å)", "energy_meV_per_magnetic_atom": 7.9}, {"order": "spins opposed in half of the Mn–Mn pairs at 3.81 Å and half at 11.46 Å", "energy_meV_per_magnetic_atom": 10.1}, {"order": "spins opposed in all of the Mn–Mn pairs at 3.81 Å and all at 11.46 Å", "energy_meV_per_magnetic_atom": 66}]}, "ground_state": {"method": "r²SCAN", "program": "dft", "energy_above_hull_meV_per_atom": 0}, "notes_on_the_results": {"notes": ["By their coarse meshes of k-points, the list's energies can be several meV off.", "The magnetic order is undecided, since the lowest states are too close to rank with confidence. One of them has a net moment of 3.4 μB per formula unit, and the values are for another. Spins are opposed in half of the Mn–Mn pairs at 3.81 Å and in all at 5.39 Å. The spins form alternating (100) layers, 3.8 Å apart.", "This is the lowest state found from seven collinear starts. The list's distances and energies, per Mn, are from rougher runs with fewer k-points, on the structure relaxed from parallel spins. With the two compared states relaxed and with the full k-points, this state lies 1.9 meV per Mn below parallel spins. The list leaves out further states, from +11.3 up."]}}